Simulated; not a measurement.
{"formula": "La4Rh3", "space_group": "I-43d", "property": "surface energy and work function", "of": {"face": "(1 1 0)", "terminations": ["Rh, with La at 0.11 Å beneath it as cut", "Rh, with Rh at 0.79 Å and La at 0.91 Å beneath it as cut"]}, "method": {"name": "r²SCAN on a slab", "program": "dft", "known_error": "In our r²SCAN tests, work functions were 0.2 eV too low on average and up to 0.7 (37 faces of 16 crystals), and five elements' mean surface energies within 21% of measurement; compounds' are untested."}, "notes": ["The surface stress is rough: in our test on one face of a metal, it went from 0.8 to 1.9 N/m with the mesh and the thickness.", "The cut breaks 21.0 La–Rh (2.84 to 3.42 Å) and 10.5 La–La (3.66 to 3.89 Å) bonds per nm², for the two new faces together.", "The slab's two sides differ, so its energy and stress are their means, and any pair of numbers is in the order of the terminations.", "The slab is bare and stoichiometric. A learned potential (PET-OMat) chose its cut and starting positions, from which r²SCAN relaxed it, with its middle held. A reconstruction may have been missed, and no other thickness was tried."], "caution": "Some of these results are doubtful; see the notes after them.", "values": {"mean_surface_energy_J_per_m2": 0.88, "work_function_eV": [2.71, 2.56], "mean_tensile_surface_stress_averaged_over_directions_N_per_m": 0.1, "outer_atoms_move_out_from_slab_middle_A": [{"Rh": -0.76}, {"Rh": -1.8}]}, "structure": {"cell": {"a": 8.989}, "sites": [["La", "16c", 0.0535, 0.0535, 0.0535], ["Rh", "12a", 0.375, 0, 0.25]], "relaxed_in": "r²SCAN", "starting_structure": "a measured one from the Crystallography Open Database", "slab": {"atoms": 28, "thickness_A": 12.7, "surface_cell": {"a": 7.79, "b": 7.79, "gamma": 109.5}}}, "ground_state": {"method": "r²SCAN", "program": "dft", "energy_above_hull_meV_per_atom": 0, "magnetic_order": "none"}, "notes_on_the_results": {"notes": ["Relaxing forms new Rh–Rh bonds of 2.67 Å.", "It moves Rh atoms by up to 2.1 Å, so the values are of a face that has rearranged, and may no longer end as it was cut."]}, "run_times": {"this_property": ["The learned potential PET-OMat, first guess at the structure, which DFT may not use (14 atoms): 8 s on 4 vCPUs (AMD EPYC).", "The learned potential PET-OMat, screening and relaxations of candidate slabs, 3 runs (at most 112 atoms): from 74 s (1 face) to 3.2 min (8 faces) on 16 vCPUs, summing to 6.0 min.", "r²SCAN relaxation in a fixed cell, 5 runs (cell with vacuum): from 2.4 min (28 atoms, 25 k-points, 8 steps) to 13 min (84 atoms, 10 k-points, 7 steps) on 16 vCPUs (AMD EPYC), summing to 27 min.", "r²SCAN single point, 7 runs: from 68 s (14 atoms, 735 k-points) to 4.6 min (28 atoms, 378 k-points) on 16 vCPUs (AMD EPYC), summing to 16 min.", "r²SCAN single point (14 atoms, 539 k-points): 3.2 min on 4 vCPUs (AMD EPYC).", "r²SCAN single point (84 atoms, 21 k-points, cell with vacuum): 5.2 min on 32 vCPUs (AMD EPYC).", "Together these used 16 vCPU-hours.", "These runs were for 5 cuts of its faces together."]}}